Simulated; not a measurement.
{"material": "amorphous SiO₂/largely crystalline HfO₂ with an oxide layer of 50% Ag and 50% Mg", "family": "dipole layers between amorphous silica and largely crystalline hafnia", "design": {"dopant": "Mg", "codopant": "Ag", "share": 50}, "added_cations_1e14_per_cm2": {"Ag": 3.63, "Mg": 3.63}, "method": "Learned potentials made this structure. NEP89 quenched the two films, and PET-MAD relaxed them, and then, with every mass set to 25 u, melted the middle of the stack at 5000 K, held it at 3200 K for 4.5 ps, cooled it to 1400 K in 9 ps and then to 100 K, and relaxed it. r²SCAN at 500 eV (PAW, Γ point, dipole correction) then relaxed it for up to 12 steps, towards 0.12 eV/Å. Atoms tagged 0 stayed where the potentials put them, and those tagged 2 moved as one body. The undoped stacks' and crystalline oxides' values were calculated beforehand in the DFT code, with the same PAW files. A threshold shift is the vacuum step of a blank, which is the same stack with a layer of HfO₂, less this stack's.", "check_against_measurements": "This method missed its check: for six elements, differences between mean shifts were 0.32 V off, where 0.25 was allowed and predicting no change gives 0.44. That supports a large change's direction, and not its size. The other quantities are unchecked. No measured shift was compared for Ag.", "limits": "There is no silicon channel, gate metal or fixed charge, and the layer was put at the interface by hand. The potentials have no explicit long-range electrostatics. PET-MAD's energies favour large dipoles more than r²SCAN's do, so it probably exaggerates differences between layers. The slab's free faces can set its gap. The melt's height is fixed by an assumed volume for each oxide, which the added thickness mostly repeats.", "note": "This is one small glass. Its step scatters from glass to glass by 0.6 to 1.2 V, depending on the layer, so only the mean of many is a prediction. A state's shares are as the DFT code divides it among the atoms, and another division would give other shares.", "zero_of_the_shifts": "The blank only adds HfO₂ to HfO₂, which should shift nothing, yet its vacuum step lies 0.26 ± 0.05 V from that of the stack with no layer, for an unknown cause. So the zero of these shifts is unsure by about that much, and those from the blank were mostly more negative than the measured ones.", "threshold_shift_of_all_cells_V": {"mean": -0.776, "standard_error": 0.081, "cells": 123, "mean_from_the_stack_with_no_layer": -0.506}, "r2SCAN": {"vacuum_step_hafnia_less_silica_eV": 0.759, "slab_gap_eV": 0.424, "highest_filled_state_shares": {"O": 0.47, "Si": 0.02, "Hf": 0.01, "Ag": 0.5, "Mg": 0.0}, "lowest_empty_state_shares": {"O": 0.37, "Si": 0.04, "Hf": 0.0, "Ag": 0.59, "Mg": 0.0}, "threshold_shift_V": -2.124, "largest_force_left_eV_per_angstrom": 0.061, "dopants": {"Ag": {"effective_coordination_number": 2.62, "oxygen_bond_angstrom": 2.271, "share_of_its_oxygens_on_Si": 0.9, "share_of_its_oxygens_on_Hf": 0.1}, "Mg": {"effective_coordination_number": 4.05, "oxygen_bond_angstrom": 2.008, "share_of_its_oxygens_on_Si": 0.56, "share_of_its_oxygens_on_Hf": 0.56}}, "Si_O_Si_bridges": 41, "oxygens_on_one_Si": 14, "O_O_bonds": 0}, "structure_from_the_learned_potentials": {"cell_angstrom": [10.5, 10.5, 28.0], "elements": "O O O O O Si Si O Si Si Si Si O O O O O O Si O O O Si O Si Si O Si Si O O O O O O Si O O O O Si O O O O Si Si Si O O O Si Si Si O O O O O O O Si O O O Si O O Si Si O O Hf O O O Hf Hf O O O O Hf O O Hf O O Hf O Hf O O O Hf O O O O O Hf Hf O O O O O O O Hf O O O O O O O Hf Hf Hf Hf O O O O O Hf O O Hf Hf O O Hf Hf O O Hf Hf O Hf Hf O O O Ag Ag Ag Mg Mg Ag O Mg O O Mg O O", "tags": "00011101110100101100001110110011101000110001010010101100001001111000111112211211212111211122221112222112222221121112112221112222221211211211122111111111111111", "positions_angstrom": [[0.65, 7.372, 8.546], [7.923, 1.244, 8.775], [8.606, 9.774, 5.762], [1.194, 3.968, 13.453], [4.304, 6.686, 10.678], [7.673, 6.937, 9.95], [7.054, 9.508, 6.204], [7.738, 5.619, 10.856], [8.363, 2.806, 9.147], [10.22, 7.257, 14.339], [3.577, 5.791, 7.137], [5.294, 7.684, 11.592], [9.646, 9.429, 8.07], [1.666, 3.479, 5.21], [9.09, 7.709, 10.058], [0.365, 2.667, 7.308], [8.59, 3.831, 12.579], [5.73, 7.193, 13.056], [6.63, 6.561, 6.94], [2.725, 1.775, 6.831], [2.504, 6.864, 6.538], [7.392, 6.573, 8.384], [0.776, 4.475, 14.989], [0.693, 1.282, 11.437], [4.778, 3.146, 11.66], [6.426, 0.661, 8.512], [5.342, 0.196, 9.61], [7.448, 4.152, 11.506], [10.016, 9.482, 6.501], [9.395, 3.806, 5.437], [0.466, 8.024, 13.119], [6.005, 4.009, 12.271], [6.564, 7.912, 10.583], [0.58, 0.2, 6.318], [5.067, 1.543, 11.658], [1.262, 1.297, 7.321], [8.175, 3.65, 7.75], [7.003, 2.709, 5.511], [7.179, 3.186, 10.216], [4.358, 3.966, 10.263], [0.353, 3.848, 6.161], [1.536, 0.612, 8.75], [5.041, 6.431, 7.229], [2.959, 0.15, 10.711], [3.737, 4.37, 6.391], [8.372, 0.875, 15.066], [5.783, 1.675, 5.82], [3.136, 2.977, 5.826], [9.729, 3.027, 9.897], [4.432, 2.27, 5.093], [1.455, 1.537, 17.213], [7.929, 3.869, 6.164], [3.497, 5.358, 10.157], [1.364, 0.318, 10.416], [6.676, 9.743, 7.777], [6.801, 7.912, 6.035], [5.627, 1.62, 7.455], [6.175, 0.134, 5.378], [7.884, 9.952, 14.551], [0.434, 5.36, 6.778], [0.163, 8.031, 6.085], [10.238, 8.513, 9.285], [0.616, 9.363, 10.319], [3.456, 3.203, 12.568], [1.428, 7.044, 17.447], [0.928, 6.899, 6.991], [2.892, 5.455, 8.568], [7.207, 5.324, 6.053], [4.528, 0.156, 11.039], [2.615, 4.556, 12.83], [2.278, 5.18, 11.276], [3.438, 5.514, 13.781], [4.948, 6.333, 15.044], [1.472, 0.218, 20.894], [10.217, 8.323, 22.904], [10.04, 8.227, 15.632], [6.733, 7.652, 17.478], [3.22, 1.635, 21.378], [3.209, 1.554, 19.248], [10.445, 4.23, 18.449], [6.721, 0.265, 22.849], [0.007, 9.499, 18.604], [10.218, 6.883, 21.381], [9.576, 1.423, 14.079], [4.473, 4.131, 16.757], [8.364, 5.014, 18.752], [4.968, 7.998, 21.09], [6.54, 7.491, 15.536], [1.518, 0.258, 18.784], [10.153, 1.531, 19.17], [4.969, 9.471, 22.479], [8.48, 5.469, 20.895], [3.219, 0.266, 22.85], [8.466, 7.995, 21.093], [10.208, 2.754, 17.092], [2.971, 4.176, 18.824], [8.777, 6.66, 13.902], [6.715, 8.324, 22.907], [4.969, 2.749, 21.087], [6.72, 5.514, 22.85], [4.969, 4.221, 22.478], [1.453, 5.619, 18.819], [8.225, 8.936, 17.955], [10.222, 5.514, 22.854], [3.219, 5.516, 22.852], [3.22, 8.325, 22.905], [8.48, 0.218, 20.895], [1.471, 5.468, 20.895], [10.221, 0.263, 22.852], [10.031, 7.828, 17.562], [8.512, 6.358, 17.312], [8.469, 2.746, 21.092], [3.049, 9.66, 18.298], [4.949, 6.54, 17.244], [3.251, 6.696, 19.297], [1.468, 7.996, 21.094], [9.808, 3.883, 15.338], [4.888, 0.279, 18.683], [3.218, 6.886, 21.379], [6.717, 6.885, 21.381], [1.469, 9.471, 22.48], [9.064, 0.924, 16.683], [6.423, 4.111, 18.62], [4.843, 1.654, 17.18], [4.974, 0.222, 20.894], [10.221, 3.074, 22.902], [8.47, 9.47, 22.48], [6.717, 3.075, 22.903], [1.472, 2.746, 21.09], [1.472, 4.22, 22.479], [8.616, 0.254, 18.641], [3.221, 3.074, 22.904], [6.712, 6.546, 19.259], [4.79, 5.264, 18.735], [6.718, 1.636, 21.379], [3.742, 7.811, 15.487], [10.159, 6.618, 19.322], [8.472, 4.22, 22.479], [3.133, 2.782, 17.413], [6.802, 1.039, 19.148], [6.38, 3.218, 16.609], [10.22, 1.633, 21.378], [4.97, 5.471, 20.893], [1.639, 3.839, 16.209], [6.521, 4.725, 15.307], [3.659, 10.22, 8.045], [0.245, 4.905, 10.123], [10.437, 10.052, 13.422], [10.082, 2.496, 12.482], [3.372, 7.913, 17.45], [2.333, 8.311, 14.097], [5.525, 9.126, 17.947], [8.242, 4.771, 14.374], [0.708, 6.055, 14.872], [8.311, 3.365, 17.464], [7.434, 8.169, 14.037], [4.766, 9.24, 11.763], [7.179, 1.965, 15.271]]}, "structure_after_r2SCAN": {"cell_angstrom": [10.5, 10.5, 28.0], "elements": "O O O O O Si Si O Si Si Si Si O O O O O O Si O O O Si O Si Si O Si Si O O O O O O Si O O O O Si O O O O Si Si Si O O O Si Si Si O O O O O O O Si O O O Si O O Si Si O O Hf O O O Hf Hf O O O O Hf O O Hf O O Hf O Hf O O O Hf O O O O O Hf Hf O O O O O O O Hf O O O O O O O Hf Hf Hf Hf O O O O O Hf O O Hf Hf O O Hf Hf O O Hf Hf O Hf Hf O O O Ag Ag Ag Mg Mg Ag O Mg O O Mg O O", "tags": "00011101110100101100001110110011101000110001010010101100001001111000111112211211212111211122221112222112222221121112112221112222221211211211122111111111111111", "positions_angstrom": [[0.65, 7.372, 8.546], [7.923, 1.244, 8.775], [8.606, 9.774, 5.762], [0.926, 3.948, 13.251], [4.166, 6.718, 10.554], [7.602, 6.984, 9.937], [7.054, 9.508, 6.204], [7.567, 5.65, 10.794], [8.301, 2.822, 9.157], [9.868, 7.348, 13.965], [3.577, 5.791, 7.137], [5.159, 7.694, 11.46], [9.646, 9.429, 8.07], [1.666, 3.479, 5.21], [9.042, 7.722, 10.041], [0.365, 2.667, 7.308], [8.424, 3.9, 12.48], [5.526, 7.124, 12.885], [6.63, 6.561, 6.94], [2.725, 1.775, 6.831], [2.504, 6.864, 6.538], [7.392, 6.573, 8.384], [0.428, 4.589, 14.728], [0.592, 1.322, 11.348], [4.633, 3.149, 11.656], [6.426, 0.661, 8.512], [5.317, 0.231, 9.6], [7.278, 4.185, 11.43], [10.016, 9.482, 6.501], [9.395, 3.806, 5.437], [0.097, 8.117, 12.742], [5.848, 4.053, 12.211], [6.453, 7.96, 10.48], [0.58, 0.2, 6.318], [5.013, 1.568, 11.669], [1.262, 1.297, 7.321], [8.175, 3.65, 7.75], [7.003, 2.709, 5.511], [7.051, 3.208, 10.136], [4.242, 3.943, 10.241], [0.353, 3.848, 6.161], [1.536, 0.612, 8.75], [5.041, 6.431, 7.229], [2.922, 0.22, 10.707], [3.737, 4.37, 6.391], [7.996, 1.01, 14.757], [5.783, 1.675, 5.82], [3.136, 2.977, 5.826], [9.63, 3.099, 9.961], [4.432, 2.27, 5.093], [1.045, 1.668, 16.85], [7.929, 3.869, 6.164], [3.4, 5.341, 10.134], [1.328, 0.335, 10.407], [6.676, 9.743, 7.777], [6.801, 7.912, 6.035], [5.627, 1.62, 7.455], [6.175, 0.134, 5.378], [7.503, 10.109, 14.188], [0.434, 5.36, 6.778], [0.163, 8.031, 6.085], [10.226, 8.508, 9.292], [0.64, 9.354, 10.286], [3.274, 3.168, 12.509], [0.996, 7.128, 17.061], [0.928, 6.899, 6.991], [2.892, 5.455, 8.568], [7.207, 5.324, 6.053], [4.487, 0.194, 11.028], [2.377, 4.505, 12.7], [2.121, 5.14, 11.154], [3.15, 5.504, 13.624], [4.616, 6.415, 14.828], [1.036, 0.344, 20.532], [9.78, 8.45, 22.542], [9.649, 8.308, 15.257], [6.32, 7.79, 17.21], [2.783, 1.761, 21.016], [2.78, 1.678, 18.887], [10.004, 4.339, 18.155], [6.284, 0.391, 22.487], [-0.399, 9.618, 18.224], [9.781, 7.01, 21.019], [9.276, 1.533, 13.862], [4.077, 4.27, 16.454], [7.942, 5.132, 18.416], [4.531, 8.124, 20.729], [6.18, 7.633, 15.285], [1.1, 0.377, 18.418], [9.728, 1.65, 18.807], [4.532, 9.597, 22.117], [8.043, 5.596, 20.533], [2.782, 0.392, 22.489], [8.029, 8.122, 20.731], [9.786, 2.85, 16.819], [2.561, 4.288, 18.516], [8.42, 6.751, 13.561], [6.278, 8.45, 22.545], [4.532, 2.876, 20.725], [6.284, 5.64, 22.488], [4.532, 4.347, 22.116], [1.033, 5.721, 18.456], [7.823, 9.058, 17.609], [9.785, 5.641, 22.492], [2.782, 5.642, 22.49], [2.783, 8.452, 22.543], [8.043, 0.344, 20.533], [1.034, 5.594, 20.533], [9.784, 0.39, 22.49], [9.617, 7.938, 17.209], [8.103, 6.463, 16.969], [8.033, 2.873, 20.73], [2.626, 9.789, 17.914], [4.534, 6.685, 16.946], [2.808, 6.819, 18.929], [1.032, 8.123, 20.732], [9.463, 4.029, 15.093], [4.464, 0.412, 18.337], [2.781, 7.012, 21.018], [6.28, 7.011, 21.019], [1.033, 9.597, 22.118], [8.632, 1.029, 16.374], [6.002, 4.225, 18.302], [4.428, 1.775, 16.824], [4.537, 0.348, 20.532], [9.784, 3.2, 22.54], [8.033, 9.596, 22.118], [6.281, 3.201, 22.542], [1.035, 2.873, 20.729], [1.035, 4.346, 22.118], [8.183, 0.363, 18.312], [2.785, 3.2, 22.542], [6.297, 6.651, 18.929], [4.364, 5.377, 18.41], [6.282, 1.763, 21.017], [3.376, 7.916, 15.132], [9.749, 6.754, 18.956], [8.036, 4.346, 22.117], [2.729, 2.911, 17.086], [6.372, 1.184, 18.784], [5.971, 3.298, 16.32], [9.784, 1.76, 21.016], [4.534, 5.597, 20.531], [1.294, 4.056, 15.975], [6.162, 4.852, 15.086], [3.603, 10.066, 8.114], [-0.04, 5.11, 10.156], [10.162, 10.16, 13.248], [9.896, 2.563, 12.302], [2.93, 8.026, 17.084], [1.995, 8.371, 13.704], [5.118, 9.271, 17.631], [7.9, 4.918, 14.211], [0.375, 6.146, 14.444], [7.89, 3.463, 17.152], [7.138, 8.278, 13.834], [4.688, 9.252, 11.689], [6.804, 2.107, 14.929]]}, "run_times": ["melt and quench of 2 cells with the learned potential PET-MAD, 64 runs (158 atoms): 2,712 to 5,168 s each on 4 vCPUs (AMD EPYC, Intel Xeon).", "r²SCAN relaxation, 124 runs (158 atoms): 103 to 993 s each on 16 vCPUs (AMD EPYC, Intel Xeon).", "HSE06 single point, 3 runs (158 atoms): 887 to 1,082 s each on 16 vCPUs (Intel Xeon)."]}